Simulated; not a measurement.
{"property": "formation energy and charge levels of a defect in a 2D semiconductor or insulator", "host": "monolayer InSe (GaSe type)", "formula": "InSe", "defect": "Mg on a site of In beside an adatom of H", "symbol": "Mg_In–H_ad", "series": ["Atoms on a site of In, beside an adatom of H, in monolayer InSe, with what is put in changing", "Monolayers with Mg on the site of a cation beside H as an adatom, with the host changing"], "method": "Plane-wave PAW DFT in our DFT code, on a free-standing monolayer that repeats only in its plane, with no symmetry and no vibrations. r²SCAN+rVV10 made 110 rough relaxations in a cell of 36 sites at one k-point, from different sites, remade bonds, random moves and net spins, and from the lowest neutral shapes among 120 relaxations in a learned potential. The search had no starts from the learned potential PET-MAD. In 3,051 other cases its starts gave a neutral form over 0.1 eV (4% of a typical gap) below the other first starts' in 1.0%, and such a form of another defect in 2.4%. That test covered only neutral states. r²SCAN+rVV10 relaxed the lowest few at each charge in the main cell of 144 sites at Γ, and HSE06, which has no dispersion here, relaxed the lowest few of those, and each charge's shape at the next. r²SCAN+rVV10 also tried HSE06's lowest. rev-vdW-DF2 relaxed only r²SCAN+rVV10's lowest, or failing that HSE06's. Each of these three functionals has its own lattice, which is held. Forces were brought under 0.025 eV/Å. The charges from −2 to +2 were tried. The screened hybrid is a single point on HSE06's structure. It is r²SCAN with a share of exact exchange that follows the sheet's calculated screening, from 14% at short range to 100% at long range. Spin–orbit coupling is only in the values that name it, which are single points with any moment along the normal. Each listed charge's lowest state in the main cell was tested by our DFT code's search for lower electronic states. A charged cell is corrected to a lone defect by our own form of the dielectric-slab correction (after Komsa and others, Phys. Rev. X 4, 031044), with r²SCAN+rVV10's static polarisabilities and the far atoms' potentials.", "lab_check_and_known_error": "This kind missed its lab check for levels, sites and ionisation energies, and passed it for the type of doping. The levels were measured by tunnelling in Mo and W dichalcogenides on substrates, while these sheets are free, and are themselves uncertain by 0.1 to 0.35 eV. With spin–orbit shifts added, HSE06's one-electron levels missed 21 measured depths by 0.30 eV on average (14% of the gap, against a mark of 10%), mostly by being shallower, and ordered 87% of clearly different pairs rightly. Its charge transition levels missed 12 by 0.29 eV (15%), the screened hybrid's by 0.27 (14%), and both ordered only 55% rightly. HSE06 had the measured type of doping in 24 of 26 cases, and the site, shape or spin in 10 of 14, some of them measured on thicker crystals, and two hosts' ionisation energies missed by 3% on average. Before doubtful measurements were set aside those were 25 of 29, 10 of 15 and, for three hosts, 6%. No formation energy was checked against a measurement. In r²SCAN+rVV10, and mostly in Mo and W dichalcogenides, a cell about twice as large moved formation energies and levels by 0.02 eV on average (under 1% of the mean energy or gap), though a shallow carrier's can move by 0.2. In that functional VASP repeated 49 formation energies to 0.02 eV on average (0.7% of their mean size), and 99 levels to under 0.01 eV (0.3% of the gap). In 59 cases from across this kind, a search with three times the starts found an HSE06 state that was over 0.1 eV lower (4% of a typical gap) at 10 of 195 charges, by up to 0.85 eV, though at none in a Mo or W dichalcogenide.", "definitions": "A defect counts as named while its guests stay near their sites and no other atom leaves its own by most of a bond. Other defects of the same atoms, such as swaps, weren't searched in full. Charge transition levels are thermodynamic, between the lowest shapes and spins found at each charge, and include the weakly screened energy of charging a sheet in vacuum. Of the band gaps, only the screened hybrid's and G₀W₀'s have that energy too, so a level just beyond another method's edge (a negative depth) can be inside a free sheet's gap. The screened hybrid's depths can be a few tenths of an eV too large, as its gap is mostly wider than G₀W₀'s and lacks spin–orbit coupling. A substrate or a dielectric would narrow the gap, and make donors and acceptors shallower. A carrier spreads over the cell if its mean weight on the outer half of the atoms is over 60% of that on all. A charge that is only such a carrier isn't counted, and a method that doesn't hold a charge has no value for its levels. A defect that is positive at mid-gap acts as a donor, and one that is negative as an acceptor, while a neutral one may still be a deep trap. There two charges are given where a level lies within 0.1 eV, and a neutral defect's spread carrier counts as given up. The screening length is 2π times the in-plane polarisability. One-electron levels are Kohn–Sham eigenvalues above that method's valence band, aligned by the far atoms with no charge correction. They're among the ten bands on either side of the last filled one, less those that spread over the cell. Without spin or spin–orbit coupling each holds two electrons. HSE06's solid reservoirs have r²SCAN+rVV10's cells, which are scaled to its own minimum unless they hold layers, chains or molecules. In a limit that is rich in one of the host's elements, the monolayer sets the other's, and no further compound is considered. A method in which the monolayer is unstable against its elements has no such limits. Heights count from the bent sheet, and nearest atoms are in Å from the defect's middle, with z along the normal. Moments are Hirshfeld's. A small v is a vacancy.", "notes": ["In HSE06 and r²SCAN+rVV10 neutral Mg_In–H_ad is metastable, since the same atoms are lower as another defect, which is described at the end. No barrier between them was calculated, and no other neutral value is of that form.", "Mg_In–H_ad(+2) is counted, in r²SCAN+rVV10 and the runs that start from it, with another shape. There: One Se lies 1.65 Å inwards and 0.58 Å sideways from a site of Se, with 1 Mg at 2.55 Å and 3 In at 2.72 and 2.86 (×2) Å. One Mg lies 1.09 Å outwards and 0.26 Å sideways from a site of In, with 3 Se at 2.47 (×2) and 2.55 Å. From it, that site's other neighbours are 1 In at 3.86 Å. One H lies 1.28 Å beyond the sheet's outer plane of atoms, in line with a site of Se along the normal, with 1 Se at 1.47 Å. The two sites are 2.64 Å apart. The sheet bends by 0.3 Å across the cell.", "Mg_In–H_ad(-2) is counted, in r²SCAN+rVV10 and the runs that start from it, with another shape. There: One Mg lies 0.48 Å outwards from a site of In, with 3 Se at 2.58 (×2) and 2.62 Å and 1 In at 2.93 Å. One H lies 1.72 Å beyond the sheet's outer plane of atoms, leaning from its nearest atom, with 1 Se at 1.49 Å. Of the host's atoms, these have drawn together: In–In from 4.01 to 3.08 Å. Of the host's atoms, these have drawn apart: In–Se from 2.64 to 3.43 Å. The sheet bends by 0.2 Å across the cell. The Mg and the H are 3.14 Å apart.", "Mg_In–H_ad(-2) ended with another shape in rev-vdW-DF2 than it started with.", "In the screened hybrid the charge +2 isn't listed as stable, since it's the lowest only at Fermi levels where the perfect sheet itself traps carriers, or within 0.05 eV of those.", "In the screened hybrid the charge -1 is stable over less than 0.15 eV, which is within the method's error."], "host_values": {"lattice_constants_Å": {"HSE06": [4.039], "r²SCAN+rVV10": [4.007], "rev-vdW-DF2": [4.049]}, "bonds_in_HSE06_Å": {"In–Se": [2.65], "In–In": [2.8]}, "band_gap_eV": {"HSE06": 2.27, "screened hybrid": 3.18, "r²SCAN+rVV10": 2.07, "rev-vdW-DF2": 1.46, "r²SCAN+rVV10 with spin–orbit coupling": 2.05, "G₀W₀ from r²SCAN, on HSE06's structure": 3.02}, "valence_band_from_the_vacuum_eV": {"HSE06": -6.43, "screened hybrid": -6.95, "r²SCAN+rVV10": -6.27, "rev-vdW-DF2": -6.16, "r²SCAN+rVV10 with spin–orbit coupling": -6.24}, "static_screening_length_in_r²SCAN+rVV10_Å": 40.1, "carriers_trapped_by_the_perfect_sheet": {"about": "In the same cells and methods, the sheet with no defect was searched for a pair of holes or of electrons that traps itself, from joined atoms and broken bonds, and in HSE06 for a single carrier, from a few distortions. A positive depth means that they are lower trapped than in the band, and a negative one that the state is metastable. No barrier to trapping was calculated, and none of this was checked against a measurement.", "states": [{"carriers": "a hole", "structure_in_HSE06": "No bond is made or broken. The largest moment is 0.09 μB, on Se.", "transition": "(+1/0)", "above_the_valence_band_eV": {"HSE06": -0.24, "screened hybrid": 0.2}}, {"carriers": "two holes", "structure_in_HSE06": "One In lies 1.09 Å outwards from a site of In, with 3 Se at 2.52 Å. One In lies 1.09 Å outwards from a site of In, with 3 Se at 2.52 Å. Those two sites are 2.80 Å apart, one above the other.", "transition": "(+2/0)", "above_the_valence_band_eV": {"HSE06": -0.41, "screened hybrid": -0.05, "r²SCAN+rVV10": -0.74}}]}, "formation_energy_eV_per_formula_unit": {"HSE06": -1.29, "r²SCAN+rVV10": -1.2, "rev-vdW-DF2": -0.89}}, "formation_energy_when_neutral_eV": {"caution": "Some of these results are doubtful; see the notes after them.", "from hcp Mg, H₂ gas and solid In (I4/mmm)": {"HSE06": 0.05, "r²SCAN+rVV10": 0.09, "rev-vdW-DF2": -0.11}, "on the two limits": "They are lower bounds, since a guest's own compounds with the host's elements may form first, which can raise them by several eV.", "In-rich, with Mg from hcp Mg and H from H₂ gas": {"HSE06": 0.05, "r²SCAN+rVV10": 0.09, "rev-vdW-DF2": -0.11}, "Se-rich, with Mg from hcp Mg and H from H₂ gas": {"HSE06": -1.24, "r²SCAN+rVV10": -1.11, "rev-vdW-DF2": -0.99}, "notes_on_the_results": {"caution": ["At the charge 0 the same atoms were 0.8 eV lower as another defect, in HSE06, which isn't counted."]}}, "energy_to_part_it_into_its_two_neutral_defects_eV": {"HSE06": 1.65, "r²SCAN+rVV10": 1.61, "rev-vdW-DF2": 1.5}, "charge_with_the_Fermi_level_at_mid_gap": {"HSE06": "0", "screened hybrid": "0", "r²SCAN+rVV10": "0", "rev-vdW-DF2": "0"}, "charges_stable_within_the_gap": {"HSE06": [1, 0], "screened hybrid": [1, 0, -1]}, "charge_transition_levels": [{"transition": "(+2/+1)", "from_the_vacuum_eV": {"HSE06": -6.61, "screened hybrid": -6.81, "r²SCAN+rVV10": -6.8, "rev-vdW-DF2": -6.76, "r²SCAN+rVV10 with spin–orbit coupling": -6.81}, "above_the_valence_band_eV": {"HSE06": -0.18, "screened hybrid": 0.13, "r²SCAN+rVV10": -0.54, "rev-vdW-DF2": -0.6, "r²SCAN+rVV10 with spin–orbit coupling": -0.57}, "below_the_conduction_band_eV": {"HSE06": 2.44, "screened hybrid": 3.05, "r²SCAN+rVV10": 2.61, "rev-vdW-DF2": 2.06, "r²SCAN+rVV10 with spin–orbit coupling": 2.61}, "notes_on_the_results": {"caution": ["In HSE06 and the screened hybrid the perfect sheet's own level for trapped holes is deeper than this one or within 0.2 eV of it, so in this step the defect holds them little better, if at all. At the charge +2, r²SCAN+rVV10 has another shape or spin than HSE06, and rev-vdW-DF2 starts from that."]}}, {"transition": "(+1/0)", "caution": "Some of these results are doubtful; see the notes after them.", "from_the_vacuum_eV": {"HSE06": -6.24, "screened hybrid": -6.29, "r²SCAN+rVV10": -6.28, "rev-vdW-DF2": -6.31, "r²SCAN+rVV10 with spin–orbit coupling": -6.27}, "above_the_valence_band_eV": {"HSE06": 0.19, "screened hybrid": 0.65, "r²SCAN+rVV10": -0.01, "rev-vdW-DF2": -0.15, "r²SCAN+rVV10 with spin–orbit coupling": -0.03}, "below_the_conduction_band_eV": {"HSE06": 2.08, "screened hybrid": 2.52, "r²SCAN+rVV10": 2.08, "rev-vdW-DF2": 1.61, "r²SCAN+rVV10 with spin–orbit coupling": 2.08}, "notes_on_the_results": {"caution": ["At the charge 0 the same atoms were 0.8 eV lower as another defect, in HSE06, which isn't counted."]}}, {"transition": "(0/-1)", "caution": "Some of these results are doubtful; see the notes after them.", "from_the_vacuum_eV": {"HSE06": -3.79, "screened hybrid": -3.84, "r²SCAN+rVV10": -3.85, "rev-vdW-DF2": -4.05, "r²SCAN+rVV10 with spin–orbit coupling": -3.85}, "above_the_valence_band_eV": {"HSE06": 2.65, "screened hybrid": 3.1, "r²SCAN+rVV10": 2.42, "rev-vdW-DF2": 2.11, "r²SCAN+rVV10 with spin–orbit coupling": 2.39}, "below_the_conduction_band_eV": {"HSE06": -0.38, "screened hybrid": 0.08, "r²SCAN+rVV10": -0.35, "rev-vdW-DF2": -0.65, "r²SCAN+rVV10 with spin–orbit coupling": -0.34}, "notes_on_the_results": {"caution": ["At the charge -1 the carrier is lower when spread over the cell in HSE06, where a higher state that holds it is counted. At the charge 0 the same atoms were 0.8 eV lower as another defect, in HSE06, which isn't counted. At the charge -1 the same atoms were 0.6 eV lower as another defect, in r²SCAN+rVV10's rough search, which isn't counted."]}}, {"transition": "(-1/-2)", "caution": "Some of these results are doubtful; see the notes after them.", "from_the_vacuum_eV": {"HSE06": -3.6, "screened hybrid": -3.59, "r²SCAN+rVV10": -3.63, "rev-vdW-DF2": -3.87, "r²SCAN+rVV10 with spin–orbit coupling": -3.63}, "above_the_valence_band_eV": {"HSE06": 2.84, "screened hybrid": 3.36, "r²SCAN+rVV10": 2.64, "rev-vdW-DF2": 2.29, "r²SCAN+rVV10 with spin–orbit coupling": 2.61}, "below_the_conduction_band_eV": {"HSE06": -0.57, "screened hybrid": -0.18, "r²SCAN+rVV10": -0.57, "rev-vdW-DF2": -0.83, "r²SCAN+rVV10 with spin–orbit coupling": -0.57}, "notes_on_the_results": {"caution": ["At the charge -2, r²SCAN+rVV10 has another shape or spin than HSE06, and rev-vdW-DF2 starts from that. At the charge -1 the carrier is lower when spread over the cell in HSE06, where a higher state that holds it is counted. At the charge -1 the same atoms were 0.6 eV lower as another defect, in r²SCAN+rVV10's rough search, which isn't counted. At the charge -2 the same atoms were 0.9 eV lower as another defect, in r²SCAN+rVV10's rough search, which isn't counted."]}}], "agreement_of_the_methods": "HSE06, r²SCAN+rVV10 and rev-vdW-DF2 all put the formation energy from the elements within 0.15 eV of zero. HSE06, screened hybrid, r²SCAN+rVV10 and rev-vdW-DF2 agree on its charge at mid-gap. From the vacuum, the 4 functionals' (+2/+1) levels span 0.20 eV, or 9% of HSE06's gap. From the vacuum, the 4 functionals' (+1/0) levels span 0.07 eV, or 3% of HSE06's gap. From the vacuum, the 4 functionals' (0/-1) levels span 0.26 eV, or 11% of HSE06's gap. From the vacuum, the 4 functionals' (-1/-2) levels span 0.28 eV, or 12% of HSE06's gap.", "states": [{"charge": 2, "method": "HSE06", "net_spin_μB": 0, "structure": "One Mg lies 1.38 Å outwards and 0.22 Å sideways from a site of In, with 3 Se at 2.45 (×2) and 2.62 Å. From it, that site's other neighbours are 1 In at 5.16 Å. One H lies 1.15 Å beyond the sheet's outer plane of atoms, leaning from its nearest atom, with 1 Se at 1.47 Å. The Mg and the H are 3.23 Å apart.", "Bader_charges_e": ["Mg +1.60", "H -0.01"], "one_electron_levels_in_the_gap_eV": {"HSE06": ["2.02: empty, 56% on Se, 43% on In", "2.25: empty, 47% on In, 46% on Se, 5% on Mg"], "r²SCAN+rVV10 with spin–orbit coupling": ["1.42 (×2): empty"]}, "charge_correction_eV": 2.83, "nearest_atoms": ["Mg 0.95 0.55 2.71", "H -1.71 -0.98 3.71", "Se -1.30 -0.75 2.32", "Se 0.74 2.99 2.78", "Se 2.96 -0.85 2.78", "In -3.56 0.61 1.32", "In -1.25 -3.38 1.32", "Se -5.33 -0.73 2.66", "Se -3.30 -4.25 2.66", "In 0.79 0.46 -2.45", "In 2.79 -3.12 1.45", "In -1.31 3.97 1.44", "In 4.86 0.46 1.48", "In 2.83 3.98 1.48"], "next_states_found": [{"higher_by_eV": {"HSE06": 0.13}, "net_spin_μB": 0, "structure": "One Se lies 1.66 Å inwards and 0.60 Å sideways from a site of Se, with 1 Mg at 2.56 Å and 3 In at 2.73 and 2.89 (×2) Å. One Mg lies 1.06 Å outwards and 0.27 Å sideways from a site of In, with 3 Se at 2.48 (×2) and 2.56 Å. From it, that site's other neighbours are 1 In at 3.89 Å. One H lies 1.30 Å beyond the sheet's outer plane of atoms, in line with a site of Se along the normal, with 1 Se at 1.47 Å. The two sites are 2.64 Å apart. The sheet bends by 0.3 Å across the cell."}]}, {"charge": 1, "method": "HSE06", "net_spin_μB": 1, "structure": "One Mg lies 0.37 Å outwards and 0.25 Å sideways from a site of In, with 3 Se at 2.49 (×2) and 2.64 Å and 1 In at 3.23 Å. One H lies 1.02 Å beyond the sheet's outer plane of atoms, in line with a site of Se along the normal, with 1 Se at 1.47 Å. The Mg and the H are 3.32 Å apart.", "largest_moments_μB": ["In 0.35", "Mg 0.15", "Se 0.12", "Se 0.12", "Se 0.10"], "Bader_charges_e": ["Mg +1.56", "H -0.01"], "one_electron_levels_in_the_gap_eV": {"HSE06": ["1.09: down, empty, 46% on Se, 38% on In, 15% on Mg"], "r²SCAN+rVV10 with spin–orbit coupling": ["0.63: empty"]}, "charge_correction_eV": 0.7, "nearest_atoms": ["Mg 1.19 0.69 1.76", "H -1.19 -0.69 3.62", "Se -1.07 -0.62 2.16", "Se 0.97 3.00 2.66", "Se 3.08 -0.66 2.66", "In 1.02 0.59 -1.46", "In -3.35 0.73 1.31", "In -1.04 -3.27 1.31", "In 3.03 4.11 1.44", "In 5.07 0.57 1.44", "Se -3.09 -4.13 2.67", "Se -5.12 -0.61 2.67", "In -1.07 4.10 1.41", "In 3.01 -2.98 1.41"], "next_states_found": [{"higher_by_eV": {"HSE06": 0.15}, "net_spin_μB": 1, "structure": "One Mg lies 0.54 Å outwards from a site of In, with 3 Se at 2.51 Å and 1 In at 3.29 Å. One H lies 0.99 Å beyond the sheet's outer plane of atoms, in line with a site of Se along the normal, with 1 Se at 1.47 Å. The Mg and the H are 6.03 Å apart."}, {"higher_by_eV": {"HSE06": 0.76}, "net_spin_μB": 1, "structure": "One In lies 1.96 Å outwards and 0.06 Å sideways from a site of In, with 3 Se at 2.65 (×2) and 2.68 Å. One Mg lies 1.13 Å outwards and 0.24 Å sideways from a site of In, with 3 Se at 2.46 (×2) and 2.62 Å. One H lies 1.05 Å beyond the sheet's outer plane of atoms, leaning from its nearest atom, with 1 Se at 1.47 Å. The two sites are 2.80 Å apart, one above the other. The Mg and the H are 3.20 Å apart."}]}, {"charge": 0, "method": "HSE06", "net_spin_μB": 0, "structure": "One Mg lies 0.30 Å outwards and 0.29 Å sideways from a site of In, with 3 Se at 2.54 (×2) and 2.69 Å and 1 In at 2.85 Å. One H lies 1.10 Å beyond the sheet's outer plane of atoms, leaning from its nearest atom, with 1 Se at 1.47 Å. The Mg and the H are 3.56 Å apart.", "Bader_charges_e": ["Mg +1.57", "H -0.03"], "one_electron_levels_in_the_gap_eV": {"HSE06": ["0.14: filled, 58% on Se, 32% on In, 9% on Mg"], "r²SCAN+rVV10 with spin–orbit coupling": ["0.14 (×2): filled"]}, "nearest_atoms": ["Mg 1.28 0.74 1.72", "H -1.28 -0.74 3.71", "Se -1.00 -0.58 2.28", "In 1.06 0.61 -1.12", "Se 1.03 3.03 2.78", "Se 3.15 -0.62 2.78", "In -3.22 0.72 1.27", "In -0.99 -3.15 1.27", "In 3.03 4.10 1.44", "In 5.07 0.57 1.44", "Se -3.02 -4.08 2.64", "Se -5.05 -0.58 2.64", "In -0.95 4.08 1.41", "In 3.06 -2.86 1.41"], "next_states_found": [{"higher_by_eV": {"HSE06": 0.01}, "net_spin_μB": 0, "structure": "One Mg lies 0.37 Å outwards and 0.06 Å sideways from a site of In, with 3 Se at 2.57 Å and 1 In at 2.90 Å. One H lies 1.11 Å beyond the sheet's outer plane of atoms, in line with a site of Se along the normal, with 1 Se at 1.47 Å. The Mg and the H are 6.09 Å apart."}]}, {"charge": -1, "method": "HSE06", "net_spin_μB": 1, "structure": "One Mg lies 0.36 Å outwards from a site of In, with 3 Se at 2.58 (×2) and 2.64 Å and 1 In at 2.88 Å. One H lies 1.36 Å beyond the sheet's outer plane of atoms, leaning from its nearest atom, with 1 Se at 1.49 Å. Of the host's atoms, these have drawn apart: In–Se from 2.65 to 3.23 Å. The Mg and the H are 3.18 Å apart.", "largest_moments_μB": ["In 0.35", "In 0.12", "Se 0.08", "Se 0.06", "Se 0.06", "H 0.06"], "Bader_charges_e": ["Mg +1.57", "H -0.07"], "one_electron_levels_in_the_gap_eV": {"HSE06": ["0.08: up, filled, 65% on Se, 34% on In", "0.27: up, filled, 57% on Se, 34% on In, 9% on Mg", "1.41: up, filled, 57% on In, 36% on Se, 6% on H", "0.09: down, filled, 65% on Se, 34% on In", "0.29: down, filled, 56% on Se, 33% on In, 10% on Mg"], "r²SCAN+rVV10 with spin–orbit coupling": ["0.08 (×2): filled", "0.29 (×2): filled", "1.30: filled", "1.97: empty"]}, "charge_correction_eV": 0.67, "nearest_atoms": ["Mg 0.43 1.03 1.85", "H -0.43 -1.03 4.11", "Se -1.38 -0.35 3.18", "In 0.31 1.03 -1.03", "Se 0.37 3.45 2.76", "Se 2.52 -0.16 2.80", "Se 0.44 -3.68 2.69", "In -1.58 -2.41 1.51", "In 2.37 4.52 1.45", "In -3.60 1.04 1.29", "In -1.61 4.51 1.41", "In 2.45 -2.42 1.47", "In 4.43 1.03 1.46"], "next_states_found": [{"higher_by_eV": {"HSE06": 0.12}, "net_spin_μB": 1, "structure": "One Mg lies 0.27 Å outwards and 0.15 Å sideways from a site of In, with 3 Se at 2.56 (×2) and 2.64 Å and 1 In at 2.86 Å. One H lies 1.09 Å beyond the sheet's outer plane of atoms, in line with a site of Se along the normal, with 1 Se at 1.47 Å. Of the host's atoms, these have drawn apart: In–Se from 2.65 to 3.18 Å. The Mg and the H are 3.34 Å apart."}]}, {"charge": -2, "method": "HSE06", "net_spin_μB": 0, "structure": "One Mg lies 0.46 Å outwards and 0.08 Å sideways from a site of In, with 3 Se at 2.59, 2.61 and 2.64 Å and 1 In at 2.91 Å. One H lies 1.63 Å beyond the sheet's outer plane of atoms, leaning from its nearest atom, with 1 Se at 1.49 Å. Of the host's atoms, these have drawn apart: In–Se from 2.65 to 3.29 Å. The sheet bends by 0.2 Å across the cell. The Mg and the H are 3.25 Å apart.", "Bader_charges_e": ["Mg +1.57", "H -0.11"], "one_electron_levels_in_the_gap_eV": {"HSE06": ["0.03 (×2): filled, 64% on Se, 36% on In", "0.07: filled, 64% on Se, 34% on In", "0.21: filled, 65% on Se, 35% on In", "0.40: filled, 55% on Se, 35% on In, 10% on Mg", "1.43: filled, 56% on In, 38% on Se"], "r²SCAN+rVV10 with spin–orbit coupling": ["0.03 (×4): filled", "0.07 (×4): filled", "0.27 (×2): filled", "0.40 (×2): filled", "1.28 (×2): filled"]}, "charge_correction_eV": 2.69, "nearest_atoms": ["Mg 0.21 1.06 1.97", "H -0.21 -1.06 4.40", "Se -1.28 -0.39 3.59", "In 0.11 1.08 -0.94", "Se 0.22 3.53 2.78", "Se 2.41 -0.07 2.81", "Se 0.30 -3.61 2.70", "In -1.76 -2.15 1.63", "In -3.45 0.89 1.48", "In 2.22 4.58 1.47", "In -1.78 4.55 1.41", "In 2.29 -2.34 1.50", "In 4.29 1.11 1.46"], "next_states_found": [{"higher_by_eV": {"HSE06": 0.0}, "net_spin_μB": 0, "structure": "One Mg lies 0.44 Å outwards and 0.05 Å sideways from a site of In, with 3 Se at 2.59 (×2) and 2.63 Å and 1 In at 2.93 Å. One H lies 1.65 Å beyond the sheet's outer plane of atoms, leaning from its nearest atom, with 1 Se at 1.49 Å. Of the host's atoms, these have drawn together: In–In from 4.04 to 3.20 Å. Of the host's atoms, these have drawn apart: In–Se from 2.65 to 3.41 Å. The sheet bends by 0.2 Å across the cell. The Mg and the H are 3.17 Å apart."}]}], "lowest_neutral_shapes_of_the_search": [{"method": "r²SCAN+rVV10, roughly, in the small cell", "above_the_lowest_eV": 0.0, "net_spin_μB": 0, "structure": "One Mg lies 0.30 Å outwards and 0.32 Å sideways from a site of In, with 3 Se at 2.52 (×2) and 2.64 Å and 1 In at 2.83 Å. One H lies 1.12 Å beyond the sheet's outer plane of atoms, in line with a site of Se along the normal, with 1 Se at 1.47 Å. The Mg and the H are 3.55 Å apart."}, {"method": "r²SCAN+rVV10, roughly, in the small cell", "above_the_lowest_eV": 0.06, "net_spin_μB": 0, "structure": "One Mg lies 0.34 Å outwards and 0.07 Å sideways from a site of In, with 3 Se at 2.54 (×2) and 2.56 Å and 1 In at 2.87 Å. One H lies 1.14 Å beyond the sheet's outer plane of atoms, in line with a site of Se along the normal, with 1 Se at 1.47 Å. The Mg and the H are 6.02 Å apart."}, {"method": "r²SCAN+rVV10, roughly, in the small cell", "above_the_lowest_eV": 0.29, "net_spin_μB": 0, "structure": "One Mg lies 0.55 Å outwards from a site of In, with 3 Se at 2.54 Å and 1 In at 2.89 Å. One H lies 0.24 Å beyond the sheet's outer plane of atoms, leaning from its nearest atom, with 1 Se at 1.48 Å. Of the host's atoms, these have drawn apart: In–Se from 2.64 to 3.70 Å. The Mg and the H are 5.00 Å apart."}, {"method": "r²SCAN+rVV10, roughly, in the small cell", "above_the_lowest_eV": 0.5, "net_spin_μB": 0, "structure": "One Mg lies 0.35 Å sideways from a site of In, with 2 Se at 2.52 and 2.54 Å and 1 In at 2.76 Å. From it, that site's other neighbours are 1 Se at 3.37 Å. One H lies 1.55 Å outwards and 1.28 Å sideways from a site of In, with 1 Se at 1.49 Å. The Mg and the H are 2.21 Å apart."}], "the_same_neutral_atoms_as_another_defect": {"lower_by_eV": {"HSE06": 0.78, "r²SCAN+rVV10": 0.79}, "method": "HSE06", "net_spin_μB": 0, "structure": "One Mg lies 0.58 Å outwards from a site of In, with 1 H at 1.94 Å and 3 Se at 2.54 Å. From it, that site's other neighbours are 1 In at 3.73 Å. One H lies 1.35 Å inwards from a site of In, with 1 In at 1.79 Å and 1 Mg at 1.94 Å. The Mg and the H are 1.94 Å apart."}, "run_times": ["r²SCAN+rVV10 single point in our DFT code (36 atoms): 12 s on 4 vCPUs (AMD EPYC).", "r²SCAN+rVV10 rough relaxations of the search, up to eight in turn, in our DFT code, 17 runs (37 atoms): 91 to 1,014 s each on 4 vCPUs (AMD EPYC 9755).", "relaxations with a learned potential, and not DFT (37 atoms): 5 s on one shared H100.", "r²SCAN+rVV10 single point in our DFT code, 5 runs (144 to 145 atoms): 93 to 321 s each on 16 vCPUs (AMD EPYC, AMD EPYC 9755, Intel Xeon 6975P-C).", "r²SCAN+rVV10 relaxation in our DFT code, 11 runs (145 atoms): 346 to 750 s each on 16 vCPUs (AMD EPYC 9755, Intel Xeon Platinum 8488C).", "r²SCAN+rVV10 relaxation in our DFT code, in which at least one calculation stopped for want of memory, 5 runs (145 atoms): 231 to 668 s each on 16 vCPUs (AMD EPYC 9755, Intel Xeon Platinum 8488C).", "r²SCAN+rVV10 relaxation in our DFT code, 5 runs (145 atoms): 21 to 26 s each on one H100.", "HSE06 single point in our DFT code (144 atoms): 19 s on one H100.", "HSE06 relaxation in our DFT code, 20 runs (145 atoms): 19 to 61 s each on one H100.", "r²SCAN+rVV10 search for a lower electronic state in our DFT code, in which at least one calculation stopped for want of memory, 8 runs (145 atoms): 234 to 466 s each on 16 vCPUs (AMD EPYC 9755).", "r²SCAN+rVV10 search for a lower electronic state in our DFT code, 8 runs (145 atoms): 18 to 23 s each on one H100.", "HSE06 search for a lower electronic state in our DFT code, 8 runs (145 atoms): 69 to 101 s each on one H100.", "screened hybrid single point in our DFT code (144 atoms): 60 s on one H200.", "screened hybrid single point with a search for a lower electronic state in our DFT code, 5 runs (145 atoms): 93 to 252 s each on one H100.", "rev-vdW-DF2 single point in our DFT code (144 atoms): 96 s on 16 vCPUs (AMD EPYC).", "rev-vdW-DF2 relaxation with a search for a lower electronic state in our DFT code, 5 runs (145 atoms): 358 to 1,473 s each on 16 vCPUs (AMD EPYC 9755).", "r²SCAN+rVV10 spin–orbit single point in our DFT code (144 atoms): 19 s on one H200.", "r²SCAN+rVV10 spin–orbit single point with a search for a lower electronic state in our DFT code, 5 runs (145 atoms): 21 to 70 s each on one H100.", "r²SCAN+rVV10 single point in our DFT code, in which at least one calculation stopped for want of memory, 2 runs (145 atoms): 275 to 322 s each on 16 vCPUs (AMD EPYC 9755).", "r²SCAN+rVV10 single point in our DFT code, 2 runs (145 atoms): 16 to 17 s each on one H100."]}